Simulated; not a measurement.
{"formula": "K3AlP2", "space_group": "P-1", "property": "spin–orbit splittings at the band edges", "method": {"name": "r²SCAN with spin–orbit coupling", "program": "dft", "known_error": "In our tests on 11 semiconductors with no atom heavier than tellurium, r²SCAN's split-off energies were typically 5% under the measured ones (in Carrier and Wei, arXiv:cond-mat/0403409), while its gaps are usually too narrow, and its spin splittings have had only one test against measurement (Sakano et al., arXiv:1205.3005)."}, "notes": ["The bands, and so the gap, were made self-consistent with spin–orbit coupling, with no atom moved.", "The crystal has an inversion, which with time reversal keeps every level twofold, so no band's spins are split."], "caution": "The crystal's structure or ground state is in some doubt; see the notes after the results.", "values": {"r²SCAN_gap_without_the_coupling_eV": 1.09, "r²SCAN_gap_with_the_coupling_eV": 1.09, "valence_top_at": "Γ", "conduction_bottom_at": "Γ", "valence_spin_splitting_meV": 0, "valence_spin_splitting_coefficient_α_eV_Å": 0, "conduction_spin_splitting_meV": 0, "conduction_spin_splitting_coefficient_α_eV_Å": 0}, "structure": {"cell": {"a": 8.789, "b": 11.744, "c": 15.141, "alpha": 72.58, "beta": 73.25, "gamma": 71.86}, "sites": [["K", "2i", 0.0134, 0.3792, 0.0851], ["K", "2i", 0.0092, 0.425, 0.6597], ["K", "2i", 0.0367, 0.0813, 0.2432], ["K", "2i", 0.1552, 0.0842, 0.807], ["K", "2i", 0.1785, 0.9197, 0.4719], ["K", "2i", 0.2809, 0.2485, 0.8818], ["K", "2i", 0.31, 0.7624, 0.1821], ["K", "2i", 0.3222, 0.398, 0.194], ["K", "2i", 0.326, 0.6217, 0.482], ["K", "2i", 0.3371, 0.573, 0.7448], ["K", "2i", 0.4642, 0.9004, 0.6504], ["K", "2i", 0.4796, 0.1075, 0.0874], ["Al", "2i", 0.0927, 0.8574, 0.9912], ["Al", "2i", 0.1399, 0.2669, 0.4462], ["Al", "2i", 0.3434, 0.6114, 0.9904], ["Al", "2i", 0.3491, 0.2213, 0.5748], ["P", "2i", 0.0126, 0.7072, 0.6568], ["P", "2i", 0.0911, 0.6615, 0.1056], ["P", "2i", 0.1363, 0.1286, 0.5918], ["P", "2i", 0.1722, 0.0128, 0.0377], ["P", "2i", 0.2805, 0.7803, 0.8576], ["P", "2i", 0.3422, 0.3688, 0.4307], ["P", "2i", 0.406, 0.4092, 0.9604], ["P", "2i", 0.4954, 0.828, 0.318]], "relaxed_in": "r²SCAN+rVV10", "starting_structure": "a measured one from the Crystallography Open Database"}, "ground_state": {"method": "r²SCAN+rVV10", "program": "dft", "energy_above_hull_meV_per_atom": 0, "magnetic_order": "none"}, "notes_on_the_results": {"notes": ["Without the coupling, neither edge is a threefold level that lies clear of the other bands, so no split-off energy is given.", "The remaining notes are on the crystal's structure and ground state.", "An estimate puts this formula's other structure higher. It rests on a stored DFT result in the DFT code's r²SCAN, shifted by a fit to the scale of the DFT code's r²SCAN+rVV10. Only the shift depends on a structure that a learned potential relaxed.", "At its size, the gap in r²SCAN+rVV10 is typically 20 to 40% too narrow, by our tests, and can be under half the real one."]}, "run_times": {"this_property": ["r²SCAN single point, 2 runs (48 atoms): 13 s (8 k-points) and 27 s (32 k-points) on 16 vCPUs (AMD EPYC).", "r²SCAN single point with band energies, 2 runs (48 atoms, 8 k-points): 16 s (bands at 7 k-points) and 35 s (bands at 40 k-points) on 16 vCPUs (AMD EPYC).", "r²SCAN+SOC single point with band energies (48 atoms, 8 k-points, with a search for the band edges over many further k-points): 58 s on 16 vCPUs (AMD EPYC).", "Together these used 40 vCPU-minutes."]}}